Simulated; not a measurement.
{"formula": "LaVO3", "space_group": "Imma", "property": "lattice thermal conductivity", "of": {"temperature_K": 300}, "method": {"name": "harmonic phonons by finite displacements in r²SCAN+U", "program": "Our DFT code for the forces and phonopy 4.13 for the interpolation, with our own scripts for the force constants and sums", "known_error": "In our tests of r²SCAN, 11 of 136 crystals with a measured structure had an imaginary mode, and in 7 crystals whose lowest mode was at 20i to 73i cm⁻¹, VASP's lay within 9 cm⁻¹ of it."}, "notes": ["The remaining notes are on the crystal's structure and ground state.", "In our tests on oxides, the gap in r²SCAN with a U missed measured ones by 0.5 eV on average, and was about as often too wide as too narrow.", "r²SCAN+U can choose the wrong magnetic order, or give one to a crystal that really has none.", "With a U, an order of the d orbitals can distort a crystal far more than it really does."], "caution": "Some of these results are doubtful; see the notes after them.", "structure": {"cell": {"a": 5.458, "b": 7.947, "c": 5.582}, "sites": [["La", "4e", 0, 0.25, 0.4954], ["V", "4a", 0, 0, 0], ["O", "4e", 0, 0.25, 0.9188], ["O", "8g", 0.25, 0.0452, 0.25]], "relaxed_in": "r²SCAN+U (U = 1 eV on V)", "starting_structure": "a calculated one from the Open Quantum Materials Database"}, "values": {"conductivity_W_per_m_K": null}, "ground_state": {"method": "r²SCAN+U", "program": "our DFT code", "energy_above_hull_meV_per_atom": 0, "magnetic_order": "antiferromagnetic"}, "notes_on_the_results": {"notes": ["No conductivity was calculated, since the Boltzmann equation needs every phonon to be real.", "There are imaginary modes at 2 of the 5 wavevectors that were calculated. The lowest calculated mode is 421i cm⁻¹ at Γ. It has 99% of its kinetic energy on O. O moves furthest. So the crystal, as calculated, would distort at 0 K.", "In a magnet with a gap, an imaginary mode of over half the spectrum's highest frequency may mean that the electrons' calculated state is itself unstable, or nearly so, to another order of charges or orbitals. Its size may then be far off, and it needn't show that the real crystal distorts.", "Its d or f orbitals are ordered, and how its modes split depends on which of their states the search found.", "The remaining notes are on the crystal's structure and ground state.", "The crystal's relaxation began in space group R-3c with 10 atoms in the primitive cell, and didn't keep that symmetry.", "The lowest calculated mixture of competing phases rests on the fitted energy of V, with which that metal's compounds are usually off by 0.1 eV for each of its atoms, and seldom by over 0.3. Alloys and other metal-rich compounds of V are left out in r²SCAN+U, and one of them might lower the mixture."]}, "run_times": {"this_property": ["Our DFT code, r²SCAN+U single point, 47 runs (spin-polarised): from 16 s (20 atoms, 108 k-points) to 2.9 min (40 atoms, 54 k-points) on 16 vCPUs, summing to 66 min.", "Our DFT code, PBEsol+U single point, 4 runs (20 atoms, spin-polarised): from 12 s (24 k-points, light settings) to 16 s (36 k-points) on 4 vCPUs (AMD EPYC), summing to 56 s.", "Our DFT code, PBEsol+U single point (20 atoms, 180 k-points, spin-polarised): 12 s on 16 vCPUs (AMD EPYC).", "Our DFT code, PBEsol+U search for the lowest filling of the orbitals, 2 runs (20 atoms, 18 k-points, spin-polarised, light settings): 8 to 82 s each on 4 vCPUs (AMD EPYC).", "Our DFT code, PBEsol+U relaxation (20 atoms, 36 k-points, spin-polarised, 6 steps): 12 s on 16 vCPUs (AMD EPYC).", "Our DFT code, PBEsol+U single point with band energies, 3 runs (20 atoms, 180 k-points, spin-polarised): from 13 s (bands at 7 k-points) to 24 s (bands at 72 k-points) on 16 vCPUs (AMD EPYC), summing to 53 s.", "Our DFT code, PBEsol+U DFPT permittivity and Born charges with their ground state (20 atoms, 96 k-points, 384-point k-mesh for the field's response in a reduced basis, spin-polarised): 3.3 min on 16 vCPUs (AMD EPYC).", "phonopy, phonon spectrum and thermal properties from given force constants (10 atoms): 3 s on 4 vCPUs (Intel Xeon).", "phonopy, phonon density of states from given force constants (10 atoms): 2 s on 4 vCPUs (Intel Xeon).", "Together these used 19 vCPU-hours."]}}